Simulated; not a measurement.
{"formula": "NdMoO4Br", "space_group": "P-1", "property": "point defect", "of": {"defect": "Mn on Mo's site", "site": ["Mo", "2i", 0.2343, 0.8191, 0.1341]}, "method": {"name": "r²SCAN supercell at one k-point, searched from several starting structures in PBEsol, corrected for its size, and set against HSE06's band edges", "program": "VASP 6.6.1, with our DFT code for the band edges and the permittivity, our DFT code for the search for higher spins, and pydefect 0.10.1 for the correction", "known_error": "Twenty-nine levels of Ti to Cu, nearly all in tetrahedral semiconductors, were 0.2 eV from measured ones on average, but both in gaps of over 3.5 eV were 0.8 too high; formation energies were 0.5 eV off for Schottky and Frenkel pairs, nearly all in halides, and a like calculation of neutral oxygen vacancies was 0.8 eV off."}, "notes": ["Aligned by the mean electrostatic potential, HSE06's valence-band top lies 0.41 eV below r²SCAN's, and its conduction-band bottom 0.33 eV above r²SCAN's, whose gap is 2.32 eV with the supercell's settings. The 4f electrons of Nd are held in the core, so any band edge, level or trapping that they would bring is left out. Unless it is said below, a deep level stays put while those edges move, so its depth changes by that edge's shift.", "The competing phases have Nd only as trivalent, so a real phase with another valence could raise the defect's least cost.", "Where Mn has a partly filled d or f shell, its levels are less sure, since r²SCAN misplaces such a shell.", "Br₂ and O₂ are taken as no richer than at 1000 K and 1 bar, and all else is at 0 K.", "The remaining notes are on the crystal's structure and ground state.", "Nd is calculated as trivalent, with its 4f electrons held in the core, so their moment and levels are left out. Its PAW file is pslibrary's, regenerated with an added f projector that was set by agreement with VASP.", "The gap in r²SCAN is usually too narrow, but the 4f levels that are left out, above all Pr's and Tb's, can really lie inside a wide gap, and make the real one narrower still."], "caution": "Some of these results are doubtful; see the notes after them.", "values": {"host_band_gap_eV": 3.06, "stable_charges": null, "transition_levels": [{"charges": "+1/0", "above_valence_band_eV": null, "below_conduction_band_eV": null}, {"charges": "0/-1", "above_valence_band_eV": 0.91, "below_conduction_band_eV": 2.16}, {"charges": "-1/-2", "above_valence_band_eV": 2.74, "below_conduction_band_eV": 0.33}], "formation_energy_with_fermi_level_at_valence_band_top_eV": {"+1": null, "0": 4.04, "-1": 4.95, "-2": 7.69, "-3": 10.78}, "formation_energy_with_fermi_level_in_mid_gap_eV": 3.42, "growth_for_these_energies": {"favours_the_defect": "most", "chemical_potentials_from_elements_at_0_K_eV": {"Mn": -1.59, "Mo": -1.31}, "in_equilibrium_with": ["Br₂ gas at 1000 K and 1 bar", "solid Nd₂Mo₃O₁₂ from the Materials Project", "solid NdOBr from the Materials Project", "solid Mn₂Mo₃O₈ from the Materials Project"]}, "unpaired_electrons": {"+1": null, "0": 1, "-1": 2, "-2": 3}, "capture_of_a_carrier": {"charge_before": 0, "captures": "electron", "zero_phonon_line_eV": 2.16, "relaxation_energy_eV": 0.89, "mean_phonon_energy_meV": 79, "huang_rhys_factor": 11.1, "classical_barrier_to_nonradiative_capture_eV": 0.45, "emission_peak_if_radiative_eV": 1.27, "emission_width_at_300_K_eV": 0.65}}, "structure": {"cell": {"a": 6.975, "b": 7.435, "c": 11.295, "alpha": 106.49, "beta": 106.85, "gamma": 92.25}, "sites": [["Nd", "2i", 0.1032, 0.3577, 0.2319], ["Nd", "2i", 0.1428, 0.1256, 0.731], ["Mo", "2i", 0.2343, 0.8191, 0.1341], ["Mo", "2i", 0.2745, 0.5895, 0.6314], ["O", "2i", 0.109, 0.021, 0.1794], ["O", "2i", 0.1246, 0.6628, 0.1994], ["O", "2i", 0.1635, 0.7932, 0.6972], ["O", "2i", 0.1761, 0.7326, 0.9652], ["O", "2i", 0.1815, 0.509, 0.4612], ["O", "2i", 0.19, 0.4295, 0.7025], ["O", "2i", 0.4629, 0.3683, 0.3218], ["O", "2i", 0.4957, 0.8685, 0.2066], ["Br", "2i", 0.2449, 0.0338, 0.4827], ["Br", "2i", 0.3056, 0.288, 0.0196]], "relaxed_in": "r²SCAN", "starting_structure": "a calculated one from the Materials Project"}, "ground_state": {"method": "r²SCAN", "program": "our DFT code", "energy_above_hull_meV_per_atom": 0, "magnetic_order_without_4f_moments": "none"}, "notes_on_the_results": {"notes": ["Charges from +1 to −3 were calculated, in a supercell of 56 atoms whose images lie 10.0 Å apart. There, at one mean-value k-point, away from Γ, VASP relaxed 26 defect structures with PBEsol, and then, with r²SCAN, the best at each charge that the defect held. A relaxation stops, often at its first step in the second functional, once it is predicted to gain under 4 meV more in the first or 8 meV in the second, and that gain is counted. One that runs out of steps may have up to 50 meV left. The size correction (after Kumagai and Oba) uses a static permittivity of 8.5 to 10.4 by axis. Of two sites it is on the one that is lowest at a charge of +1, by 0.03 eV in PBEsol. Its other charges were started only there, and on another site its levels may differ.", "At a charge of +1, it has 4 O at 1.60 to 1.65 Å, where Mo had 4 O at 1.74 to 1.80 Å. At a charge of 0, with one unpaired electron and 83% of the atoms' spin on one Mn, it has 4 O at 1.62 to 1.70 Å, where Mo had 4 O at 1.74 to 1.80 Å. At a charge of −1, with two unpaired electrons and 90% of the atoms' spin on one Mn, it has 4 O at 1.66 to 1.75 Å, where Mo had 4 O at 1.74 to 1.80 Å. At a charge of −2, with three unpaired electrons and 92% of the atoms' spin on one Mn, it has 4 O at 1.72 to 1.88 Å, where Mo had 4 O at 1.74 to 1.80 Å.", "Where a closed shell's last filled and first empty orbitals lay close in energy and were at least partly localised, our DFT code relaxed it in r²SCAN both without spin and as a triplet. For the charge of +1, where they lay 0.11 eV apart, the triplet puts a hole into the valence band, and so isn't counted as a state of the defect; its total energy is 0.16 eV lower than the closed shell's. With the true, wider gap the defect might hold such a triplet, so the spin at +1 is unsure in r²SCAN. No state with opposed spins and no net moment was sought.", "At a charge of 0 the defect can capture an electron from the conduction-band bottom, which frees 2.16 eV. The atoms then move, by 3.0 amu^½ Å in mass-weighted distance, and give 0.89 eV to phonons, so the emission peaks at 1.27 eV. Of that relaxation, 0.36 eV is the correction for the cell's size, mostly for the ions' polarisation beyond it. The motion and its forces are only those within the cell. By the forces that set off that motion, the phonons' mean energy is 79 meV, and so the Huang–Rhys factor is 11. That makes the band 0.62 eV wide at half its height in the cold, and 0.65 eV at 300 K. The two states' parabolas cross 0.45 eV up, which is the classical barrier to capture without light. Any error in HSE06's gap passes into these energies. Stiff modes rule the phonons' mean energy, so the Huang–Rhys factor is a lower bound. This isn't the light of a transition within Mn's own d or f shells, which wasn't calculated. The electron is taken from its band's edge, though by this method it first traps itself in this crystal, by 0.67 eV, which would lower the zero-phonon line by as much. In our tests in GaN, this method's emission peaks were 0.15 to 0.9 eV too low.", "This method gives each carrier all of its band edge's move from r²SCAN to HSE06, or none of it, though a carrier may really take a part. Carriers that several atoms near the defect share are given none, which may leave the calculated state too low at a charge of +1 and 0. So the energy at a charge of +1 turns on that, and isn't settled. That leaves the list of stable charges and the level (+1/0) unsettled.", "These numbers aren't settled, and are only for information. The charges that came out stable are +1, 0, −1 and −2. With the Fermi level at the valence-band top, the formation energy came out at 3.92 eV at a charge of +1. Counted from the valence-band top, the runs put the level (+1/0) at 0.12 eV.", "At a charge of −3, where it isn't stable, the last carriers may be the band's own, which only so small a cell holds near the defect. The level (−1/−2) lies inside r²SCAN's own conduction band, and would leave the gap if it moved with that edge to HSE06's. By this method, the last hole at a charge of +1 is bound hardly more deeply, if at all, than one that traps itself in the perfect crystal, which gains 0.77 eV with its self-interaction avoided. So it may belong or pass to the host, and that charge may not be stable. By this method, the last electron at a charge of −2 is bound hardly more deeply, if at all, than one that traps itself in the perfect crystal, which gains 0.67 eV with its self-interaction avoided. So it may belong or pass to the host, and that charge may not be stable. Only the nearest neighbours are listed, so longer bonds may be left out. In such a compound of Mo, HSE06's gap may be too wide as well as too narrow, and the levels' depths err with it. The edges' error also passes into the formation energies of charged states, and of those with a shallow or localised carrier.", "Another form of this crystal is 2 meV per atom lower, so this one may be unstable to a distortion that this supercell can't hold."]}, "run_times": {"this_property": ["Our DFT code, r²SCAN single point (28 atoms, 24 k-points): 8 s on 16 vCPUs (AMD EPYC).", "Our DFT code, HSE06 single point with band energies (28 atoms, 24 k-points, bands at 3 k-points): 5.3 min on 32 vCPUs (Intel Xeon).", "Our DFT code, r²SCAN single point with band energies (28 atoms, 48 k-points, bands at 4 k-points): 14 s on 16 vCPUs (AMD EPYC).", "Our DFT code, r²SCAN DFPT Γ-point phonons, permittivity and Born charges with their ground state (28 atoms, 36 k-points, 144-point k-mesh for the field's response in a reduced basis): 98 min on 16 vCPUs (AMD EPYC).", "pydefect, finite-size charge corrections, 30 runs: 2 to 4 s each on 4 vCPUs, summing to 67 s.", "Our DFT code, r²SCAN relaxation of a supercell's atoms, to compare its spins, 2 runs (56 atoms, 1 k-point): 67 s (3 steps) and 11 min (spin-polarised, 5 steps) on 4 vCPUs (Intel Xeon).", "Its runs, timed or not, include those on the perfect crystal, and any on an element, but not those behind its hull of competing phases."]}}